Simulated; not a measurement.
{"material": "amorphous Ge₂₅Te₄₀Se₃₅", "nominal_atomic_percent": {"Ge": 25.0, "Se": 35.0, "Te": 40.0}, "how_its_cells_were_made": "A learned potential (a NEP) cooled 6 melts of about 100 atoms (starting temperature 1200 K) at 0.7 K/ps, under 0.3 GPa, and another, PET-MAD, annealed them. VASP, in r²SCAN+rVV10 without spin, then relaxed each glass's atoms and volume at 0 K. The melts were cooled under a load, which was chosen to bring six trial glasses near their measured densities. So fast a quench leaves more disorder than a real glass has, and the composition may really crystallise or unmix.", "cell": "Number 4 of 6. One cell's values scatter about the glass's.", "atoms_in_the_cell": {"Ge": 25, "Se": 35, "Te": 40}, "structure": {"method": "A learned potential's quench, last relaxed in r²SCAN+rVV10 by our DFT code.", "cubic_cell_side_angstrom": 15.015, "positions_angstrom": {"Ge": [[5.09, 10.48, 14.13], [13.81, 0.29, 7.05], [3.91, 13.9, 14.33], [3.0, 8.54, 2.29], [14.34, 5.68, 0.48], [1.08, 5.62, 2.31], [14.81, 14.62, 9.85], [6.73, 4.25, 6.37], [14.68, 2.39, 2.41], [2.62, 10.52, 13.94], [6.65, 10.26, 8.47], [4.82, 0.36, 9.14], [0.87, 13.19, 4.75], [11.97, 8.26, 14.09], [7.58, 13.47, 7.31], [10.8, 7.76, 6.48], [9.7, 3.02, 0.56], [12.54, 10.95, 11.76], [4.17, 8.98, 11.04], [8.76, 10.2, 12.3], [2.17, 14.69, 2.38], [7.19, 7.96, 6.43], [9.04, 2.25, 4.14], [2.43, 1.16, 11.81], [12.5, 5.53, 7.92]], "Se": [[4.62, 10.82, 9.59], [11.16, 2.79, 13.71], [3.2, 14.34, 10.52], [4.39, 14.15, 1.64], [10.67, 9.83, 10.85], [0.89, 0.76, 8.04], [8.99, 7.5, 4.98], [8.28, 11.9, 8.96], [1.45, 1.52, 1.09], [10.8, 3.0, 2.66], [10.56, 6.77, 8.65], [4.12, 6.98, 9.81], [12.6, 7.2, 1.14], [0.72, 12.79, 2.41], [3.8, 1.19, 13.75], [1.65, 7.35, 3.85], [0.77, 12.43, 10.14], [1.84, 12.79, 13.96], [9.01, 3.95, 5.78], [5.69, 8.6, 12.82], [0.35, 4.07, 3.95], [12.58, 14.68, 9.01], [13.29, 10.25, 13.92], [12.6, 6.4, 5.69], [13.52, 0.71, 3.48], [2.27, 0.1, 4.72], [12.32, 3.24, 8.3], [13.52, 3.44, 0.6], [8.23, 4.87, 0.71], [2.03, 9.59, 11.82], [14.3, 6.45, 9.21], [13.81, 13.23, 5.9], [5.66, 6.3, 5.73], [7.62, 8.11, 8.78], [6.17, 10.11, 6.15]], "Te": [[11.24, 10.28, 6.81], [14.99, 9.67, 6.23], [6.73, 1.63, 3.09], [5.86, 12.72, 13.09], [9.53, 12.85, 13.12], [9.29, 2.05, 12.07], [9.47, 8.82, 14.53], [9.89, 12.09, 0.76], [11.48, 10.82, 4.15], [6.25, 3.65, 14.81], [2.23, 11.23, 5.88], [9.55, 4.16, 10.27], [8.76, 0.63, 8.03], [13.97, 10.78, 9.61], [2.65, 7.93, 7.88], [12.38, 6.66, 12.14], [5.1, 2.57, 5.31], [8.26, 0.82, 0.55], [13.92, 9.47, 3.72], [8.43, 6.02, 12.03], [14.9, 0.79, 12.2], [5.89, 5.05, 12.38], [14.98, 6.05, 13.0], [3.39, 4.71, 1.41], [8.36, 13.01, 4.88], [3.95, 2.86, 8.32], [6.2, 10.07, 1.43], [4.12, 10.66, 3.26], [12.76, 2.25, 5.7], [2.75, 4.48, 13.73], [6.56, 3.89, 8.98], [5.0, 7.1, 1.42], [4.99, 13.75, 7.13], [10.63, 14.65, 1.52], [1.19, 9.1, 0.56], [12.07, 13.47, 12.32], [2.35, 3.44, 10.6], [10.17, 0.08, 5.29], [1.15, 5.7, 7.61], [7.06, 0.38, 10.4]]}}, "density": {"method": "The volume that VASP's r²SCAN+rVV10 gave after the learned potential's quench.", "known_error": "It was about 4% under the measured density in 32 chalcogenide glasses and films.", "g_per_cm3": 4.75}, "thermal_conductivity": {"method": "Calculated by the harmonic theory of Allen and Feldman, in r²SCAN+rVV10 without spin, by our plane-wave PAW DFT code. That relaxed the cell's atoms again at its volume, to 0.003 eV/Å, and found its force constants by perturbation theory, at 300 eV and Γ. They were interpolated to 4×4×4 wavevectors, with the long-ranged forces of the Born charges. A mode's diffusivity sums its couplings to the others by the heat flux, and we gave that sum's delta function a Gaussian's standard deviation of 0.33 meV, which is four spacings of the lower half of the modes. The modes have Bose–Einstein statistics, and the structure is frozen at every temperature. Anharmonicity, the long free paths of sound waves, any electrons' heat and a film's interfaces are left out.", "known_error": "It usually reads low, and it failed its check on changes. For about 35 chalcogenide glasses and films at room temperature, it gave a median of about 0.75 of the measured value, and 0.6 to 1.15 for eight in ten. Most bulk selenides read about 0.7, as did Ge₂Sb₂Te₅, the best-measured film, while one laboratory's films and two Te-rich glasses mostly read high. It followed the changes among bulk Ge–Ga–Se glasses, but among like tellurides it did worse than assuming none. Other temperatures are unchecked, and many such glasses soften or crystallise below 600 K.", "cautions": ["Some of these results are doubtful; see the notes after them."], "at_300_k_w_per_m_k": 0.125, "along_x_y_and_z_at_300_k_w_per_m_k": [0.112, 0.136, 0.127], "by_temperature_w_per_m_k": {"100 K": 0.116, "150 K": 0.121, "200 K": 0.123, "250 K": 0.124, "300 K": 0.125, "400 K": 0.125, "500 K": 0.126, "600 K": 0.126}, "notes_on_the_results": {"cautions": ["In this cell, some interpolated modes away from Γ are imaginary, and are left out."]}}, "dielectric_response": {"method": "Perturbation theory in r²SCAN+rVV10 by our DFT code, on one shifted k-point, with the ions' part from the harmonic modes at Γ. One soft mode can dominate that part in a cell.", "known_error": "These weren't checked against measurements, and defect levels in a quenched cell's gap can inflate them. In 99 chalcogenide cells the electronic constant was a median 6% above that of a method in VASP, and the static one 9%. In this cell, the program warned that the k-points may be too few for this response.", "electronic_dielectric_constant": 9.31, "static_dielectric_constant": 15.0, "mean_born_charges_e": {"Ge": 2.23, "Se": -1.39, "Te": -0.18}}, "run_times": ["r²SCAN+rVV10 relaxation, perturbation theory with a field and Allen–Feldman sums in our DFT code (100 atoms): 2,892 s on 16 vCPUs (AMD EPYC)."]}